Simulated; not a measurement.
{"formula": "Tl2CaPaTe4", "space_group": "P2/m", "property": "electric field gradients and quadrupole couplings", "method": {"name": "r²SCAN+rVV10", "program": "dft", "known_error": "In our tests on 74 crystals, none a known magnet or with a U, 83 quadrupole couplings lay typically 10% from the measured ones, but small ones can be far off, and in four salts with nearly degenerate d orbitals Fe's Mössbauer splittings were mostly 1.6 to 3 times too large."}, "notes": ["The gradients are for atoms at rest. Vzz is the tensor's principal value of largest size. A coupling is the size of eQVzz/h, for the isotope's tabulated quadrupole moment Q (Stone, IAEA, INDC(NDS)-0833, 2021). A site's number counts its element's sites in the structure's order.", "Spin–orbit coupling is left out, which can move the gradients at and beside Tl, Pa and Te. In our tests it moved some heavy elements' by next to nothing, and Bi's in Bi₂Se₃ by over half.", "We haven't compared a gradient at Tl1 and Tl2 with measurement, so the known error doesn't cover it.", "The gradients are those of the magnetic state, whose order, uneven filling of the orbitals or slight distortion can give a site a gradient or an asymmetry that the structure's symmetry forbids. Where it makes a site's atoms differ, the largest is given. An NQR line leaves out the hyperfine field of that order, which would split it.", "The remaining notes are on the crystal's structure and ground state.", "Few compounds of Pa have been made, so a missing competing phase is likelier than usual.", "A partly filled 5f shell has several states in r²SCAN, and a calculation can end in one that is up to 0.1 eV per atom above the lowest, with another gap and another ranking of the magnetic orders.", "With spin–orbit coupling a gap in r²SCAN+rVV10 is usually too narrow, so it needn't be nearer the real one than the gap without.", "r²SCAN+rVV10 can choose the wrong magnetic order, or give one to a crystal that really has none."], "caution": "The crystal's structure or ground state is in some doubt; see the notes after the results.", "structure": {"cell": {"a": 7.757, "b": 4.463, "c": 8.484, "beta": 107.36}, "sites": [["Tl", "1a", 0, 0, 0], ["Tl", "1e", 0.5, 0.5, 0], ["Ca", "1f", 0, 0.5, 0.5], ["Pa", "1g", 0.5, 0, 0.5], ["Te", "2m", 0.25, 0, 0.7176], ["Te", "2n", 0.2665, 0.5, 0.2803]], "relaxed_in": "r²SCAN+rVV10", "starting_structure": "a calculated one from the Alexandria database"}, "values": {"sites": {"Tl1": {"Vzz_1e21_V_per_m2": -2.51, "asymmetry": 0.6}, "Tl2": {"Vzz_1e21_V_per_m2": -3.24, "asymmetry": 0.09}, "Ca": {"Vzz_1e21_V_per_m2": 0.45, "asymmetry": 0.55, "Vzz_axis": "at 79° to its shortest bond (to Te)", "isotope": "43Ca", "quadrupole_coupling_size_MHz": 0.444, "highest_NQR_line_MHz": 0.092}, "Pa": {"Vzz_1e21_V_per_m2": null}, "Te1": {"Vzz_1e21_V_per_m2": 5.59, "asymmetry": 0.06}, "Te2": {"Vzz_1e21_V_per_m2": 3.45, "asymmetry": 0.37}}}, "ground_state": {"method": "r²SCAN+rVV10", "program": "dft", "energy_above_hull_meV_per_atom": 22, "magnetic_order": "antiferromagnetic", "kind_of_order_is_decided_in_this_method": false}, "notes_on_the_results": {"notes": ["In 10²¹ V/m², Vzz comes out as +14.5 (asymmetry 0.24) at Pa. That isn't given as a value, since the f shell may be partly filled, and this calculation can't be relied on for which of its orbitals are filled.", "The remaining notes are on the crystal's structure and ground state.", "The ground state's moments on protactinium are the spins alone, without the orbital moments that spin–orbit coupling brings. The real moments on protactinium, and their order, may be quite different, or they may vanish.", "The magnetic order is undecided, since the lowest states are too close to rank with confidence.", "In r²SCAN+rVV10, a gap as narrow as this crystal's is often half the real one, or less."]}, "run_times": {"this_property": ["r²SCAN+rVV10 single point with electric field gradients (16 atoms, 168 k-points, spin-polarised): 9.8 min on 16 vCPUs (Intel Xeon)."]}}